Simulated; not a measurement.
{"formula": "FeSb2S4", "space_group": "Pnma", "property": "sound speeds, the Debye temperature, and rough estimates of the thermal conductivity", "method": {"name": "Christoffel's equation for sound, starting from the crystal as relaxed in vdW-DF3-opt2", "program": "VASP 6.6.1", "run_in": "vdW-DF3-opt2", "by_quantity": ["Debye temperature, longitudinal speed of sound, transverse speed of sound: vdW-DF3-opt2, from the elastic constants"], "in_general": "The elastic constants, from strained cells in the ground state's own method, give the speeds and the Debye temperature. Cahill's model gives the conductivity of a glass, and Slack's formula a rough one for the crystal, with no scattering calculated and the anharmonicity guessed from Poisson's ratio. In our test on 51 measured crystals, with r²SCAN's elastic constants, Slack's was typically off by a factor of 2.6, either way. The ground state's own program gives the stresses. Our own scripts fit the elastic constants to them, and apply the published formulas."}, "values": {"longitudinal_sound_speed_of_a_polycrystal_in_km/s": 4.37, "shear_sound_speed_of_a_polycrystal_in_km/s": 2.45, "Debye_mean_of_the_sound_speeds_in_km/s": 2.7, "highest_sound_speed_in_any_direction_in_km/s": 5.23, "lowest_sound_speed_in_any_direction_in_km/s": 2.1, "acoustic_impedance_of_a_polycrystal_in_MRayl": 22.6, "Debye_temperature_from_the_elastic_constants_in_K": 298, "least_lattice_thermal_conductivity_at_300_K_by_Cahill's_model_in_W/(m_K)": 0.66, "lattice_thermal_conductivity_at_300_K_by_Slack's_formula_in_W/(m_K)": 1.9}, "structure": {"cell": {"a": 11.17, "b": 3.625, "c": 13.556}, "sites": [["Fe", "4c", 0.1684, 0.25, 0.1585], ["Sb", "4c", 0.0321, 0.25, 0.6096], ["Sb", "4c", 0.3509, 0.25, 0.4175], ["S", "4c", 0.0962, 0.25, 0.3094], ["S", "4c", 0.2161, 0.25, 0.7165], ["S", "4c", 0.268, 0.25, 0.0133], ["S", "4c", 0.4393, 0.25, 0.5974]], "relaxed_in": "vdW-DF3-opt2", "starting_structure": "a measured one from the Crystallography Open Database"}, "notes_on_the_results": {"notes": ["Sound, from the elastic constants by VASP's vdW-DF3-opt2: in a polycrystal 4.37 km/s lengthwise and 2.45 in shear, from a bulk modulus of 57.4 GPa, a shear modulus of 31.0 GPa and a density of 5.17 g/cm³. Its acoustic impedance is 22.6 MRayl.", "The three waves' speeds in km/s are 4.02, 2.63 and 2.26 along a; 5.23, 2.68 and 2.63 along b; 3.82, 2.68 and 2.26 along c. Over all directions they range from 2.10 to 5.23.", "Debye temperature: 298 K, from a mean speed of 2.70 km/s, which is over the single crystal's directions and weights the slowest waves most.", "Cahill's model gives 0.66 W/(m K) at 300 K for the conductivity that its lattice would have as a glass, which is roughly the least that it could have.", "Slack's formula gives 1.9 W/(m K) at 300 K, for 28 atoms in the primitive cell and a Grüneisen parameter of 1.60, which is only guessed from Poisson's ratio, 0.27. No scattering of phonons was calculated."]}, "run_times": {"this_calculation": ["The learned potential PET-OMat, finite-difference Hessian to precondition DFT's relaxation, 7 runs (28 atoms): 17 to 18 s each on 4 vCPUs (AMD EPYC), summing to 2.0 min.", "VASP, vdW-DF3-opt2 relaxation in a fixed cell for the elastic constants, 7 runs (28 atoms, 480 k-points): from 71 min (2 steps) to 5.0 h (3 steps) on 32 vCPUs, summing to 26 h.", "VASP, vdW-DF3-opt2 single point for the elastic constants (28 atoms, 480 k-points): 85 min on 32 vCPUs (AMD EPYC).", "Together these used 875 vCPU-hours."]}}